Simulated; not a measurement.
{"formula": "Mg2SiO4", "space_group": "P-3m1", "property": "surface energy and band edges", "of": {"face": "(1 1 -2 1)", "terminations": ["O, with Mg at 0.40 Å and O at 0.99 Å beneath it as cut", "O, with O at 0.99 Å beneath it as cut"]}, "method": {"name": "r²SCAN on a slab", "program": "dft"}, "notes": ["The cut isn't flat, but goes round some atoms.", "The cut breaks 22.5 Mg–O (2.05 to 2.21 Å) bonds per nm², for the two new faces together.", "The slab's two sides differ, so its energy and stress are their means, and any pair of numbers is in the order of the terminations.", "The slab is bare and stoichiometric. A learned potential (PET-OMat) chose its cut.", "The remaining notes are on the crystal's structure and ground state.", "A real form can lie above another if it is made at high pressure or temperature. DFT can also misrank two forms, as r²SCAN puts rutile above anatase, and hcp Co above bcc.", "The gap in r²SCAN is typically 20 to 30% too narrow, by our tests."], "caution": "Some of these results are doubtful; see the notes after them.", "values": {"mean_surface_energy_J_per_m2": null, "ionisation_energy_eV": null, "electron_affinity_eV": null}, "structure": {"cell": {"a": 5.939, "c": 4.777}, "sites": [["Mg", "1a", 0, 0, 0], ["Mg", "3f", 0.5, 0, 0.5], ["Si", "2d", "1/3", "2/3", 0.073], ["O", "2d", "1/3", "2/3", 0.735], ["O", "6i", 0.1884, 0.8116, 0.2232]], "relaxed_in": "r²SCAN", "starting_structure": "a calculated one from the Materials Project", "slab": {"atoms": 98, "thickness_A": 17.7, "surface_cell": {"a": 7.62, "b": 7.62, "gamma": 84.9}}}, "ground_state": {"method": "r²SCAN", "program": "dft", "energy_above_hull_meV_per_atom": 66, "magnetic_order": "none"}, "notes_on_the_results": {"notes": ["As cut, the slab has an electric field inside, from a polar cut or from charge that passes between its sides, and it wasn't relaxed. Another termination of this face needn't have one. Such a field tilts a slab's levels, and makes its energy depend on its thickness. So its figures are unreliable, and none is given as a value.", "The remaining notes are on the crystal's structure and ground state.", "The crystal lies 66 meV per atom above another structure of this formula, a measured one (COD 9014297) in space group Pnma."], "on_the_method": {"known_error": "None applies, since it gives no value."}}, "run_times": {"this_property": ["The learned potential PET-OMat, first guess at the structure, which DFT may not use (14 atoms): 6 s on 4 vCPUs (AMD EPYC).", "The learned potential PET-OMat, screening and relaxations of candidate slabs, 4 runs (at most 128 atoms): from 1.9 min (1 face) to 8.7 min (12 faces) on 16 vCPUs (AMD EPYC), summing to 17 min.", "r²SCAN single point, 18 runs: from 12 s (42 atoms, 20 k-points, cell with vacuum) to 5.2 min (98 atoms, 64 k-points, cell with vacuum) on 16 vCPUs (AMD EPYC), summing to 21 min.", "r²SCAN single point, 9 runs: from 10 s (14 atoms, 90 k-points) to 33 s (28 atoms, 20 k-points, cell with vacuum) on 4 vCPUs (AMD EPYC), summing to 2.8 min.", "r²SCAN relaxation in a fixed cell, 8 runs (cell with vacuum): from 12 s (28 atoms, 12 k-points, 5 steps) to 97 s (140 atoms, 6 k-points, 7 steps) on 16 vCPUs (AMD EPYC), summing to 4.4 min.", "r²SCAN single point with band energies, 4 runs (cell with vacuum): from 37 s (42 atoms, 20 k-points, bands at 28 k-points) to 2.9 min (140 atoms, 8 k-points, bands at 18 k-points) on 16 vCPUs (AMD EPYC), summing to 4.9 min.", "r²SCAN single point with band energies, 2 runs (14 atoms, bands at 1 k-point): 5 s (60 k-points) and 6 s (48 k-points) on 4 vCPUs (AMD EPYC).", "HSE06 single point (14 atoms, 48 k-points): 15 s on 16 vCPUs (AMD EPYC).", "HSE06 single point, 4 runs (cell with vacuum): from 1.8 min (28 atoms, 9 k-points) to 28 min (84 atoms, 6 k-points) on 16 vCPUs (AMD EPYC), summing to 38 min.", "Together these used 23 vCPU-hours.", "These runs were for 7 cuts of its faces together."]}}